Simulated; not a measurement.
{"formula": "La2Cu2O5", "space_group": "C2/c", "property": "effective masses", "method": {"name": "r²SCAN without spin–orbit coupling or phonons, as the bare bands' conductivity masses, averaged over each edge's carriers at 300 K", "program": "The DFT code and BoltzTraP2 26.3.1", "known_error": "We have no test on magnets or on bands as narrow as its electrons' and holes', whose masses depend strongly on the functional, and whose real carriers often hop as small polarons."}, "notes": ["A carrier's mass is the harmonic mean over directions.", "The distance to the next band is the least at one k-point, among the states within 0.1 eV of the edge.", "The masses are averaged over magnetic domains.", "The moments are held in their order, which a real crystal may have lost at 300 K. Another order, even of nearly the same energy, can halve or double a heavy mass.", "Values are capped at 50 mₑ. A heavier mass is only rough, and the interpolation's noise can make it far too light.", "The remaining notes are on the crystal's structure and ground state.", "A real form can lie above another if it is made at high pressure or temperature. DFT can also misrank two forms, as r²SCAN puts rutile above anatase, and hcp Co above bcc.", "r²SCAN can choose the wrong magnetic order, or give one to a crystal that really has none."], "caution": "The crystal's structure or ground state is in some doubt; see the notes after the results.", "values": {"electron_mass_mₑ": 7.8, "electron_masses_by_direction_mₑ": {"along b": 4.1, "along a": 8.1, "normal to the ab plane": "over 50"}, "electron_density_of_states_mass_mₑ": 8.6, "effective_density_of_conduction_states_at_300_K_per_cm3": 6.3e+20, "distance_to_the_next_conduction_band_of_its_spin_eV": 0.0, "hole_mass_mₑ": 3.8, "hole_masses_by_direction_mₑ": {"along b": 2.2, "along a": 3.3, "normal to the ab plane": 38}, "hole_density_of_states_mass_mₑ": 4.9, "effective_density_of_valence_states_at_300_K_per_cm3": 2.7e+20, "distance_to_the_next_valence_band_of_its_spin_eV": 0.0}, "structure": {"cell": {"a": 13.886, "b": 3.752, "c": 27.433, "beta": 102.6}, "sites": [["La", "8f", 0.1235, 0.2439, 0.4023], ["La", "8f", 0.1371, 0.2768, 0.2683], ["La", "8f", 0.1538, 0.2947, 0.1353], ["Cu", "8f", 0.0069, 0.2288, 0.6806], ["Cu", "8f", 0.0137, 0.2537, 0.5392], ["Cu", "8f", 0.1845, 0.1212, 0.0288], ["O", "4e", 0, 0.7721, 0.25], ["O", "8f", 0.0076, 0.272, 0.1808], ["O", "8f", 0.0119, 0.2415, 0.6098], ["O", "8f", 0.0406, 0.245, 0.035], ["O", "8f", 0.1726, 0.2767, 0.9618], ["O", "8f", 0.1716, 0.1962, 0.8378], ["O", "8f", 0.1874, 0.2095, 0.7084], ["O", "8f", 0.2029, 0.1868, 0.5863]], "relaxed_in": "r²SCAN", "starting_structure": "a calculated one from the Materials Project"}, "ground_state": {"method": "r²SCAN", "program": "dft", "energy_above_hull_meV_per_atom": 33, "magnetic_order": "antiferromagnetic"}, "notes_on_the_results": {"notes": ["Electrons: 4.09 mₑ along b, 8.14 along a and 53 normal to the ab plane, with a harmonic mean of 7.77. Their density-of-states mass, with all bands and valleys, is 8.58 mₑ. At the edge's own wavevector, the next band of its spin lies 0.06 eV higher. Among the states within 0.1 eV of the edge, that vertical distance falls to zero.", "The magnetic cell is twice as large as the crystal's primitive cell. That folds the bands, so the next band can be the same one, brought from another wavevector.", "The remaining notes are on the crystal's structure and ground state.", "Another structure of this formula, a measured one (COD 2005541) in space group Pbam, lies 18 meV per atom below the crystal.", "Without a U, the gap in r²SCAN of a compound with moments on an open d shell can be several times too narrow."]}, "run_times": {"this_property": ["r²SCAN single point with band energies, 17 runs (108 atoms, 60 k-points, spin-polarised): from 4.4 min (bands at 1 k-point) to 12 min (bands at 77 k-points) on 16 vCPUs, summing to 2.6 h.", "BoltzTraP2, band interpolation and Boltzmann transport (108 atoms, 32 bands, 509 irreducible k-points): 19 s on 4 vCPUs (AMD EPYC).", "Together these used 42 vCPU-hours."]}}